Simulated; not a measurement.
{"formula": "C28H32CdO9", "space_group": "C2", "property": "band gap", "method": {"name": "HSE06, without phonons or spin–orbit coupling, but for the values that name the coupling", "program": "dft", "known_error": ""}, "notes": ["HSE06's band edges were sought on its k-mesh, at points where the ground state's bands lie at or near their edges, and where its own levels pointed to a narrower gap. So a place that symmetry doesn't fix is usually taken from those bands, and is only rough.", "Coordinates of k are in the reciprocal axes of the conventional cell."], "caution": "The crystal's structure or ground state is in some doubt; see the notes after the results.", "structure": {"cell": {"a": 29.626, "b": 5.624, "c": 7.594, "beta": 94.71}, "sites": [["Cd", "2a", 0, -0.023, 0], ["H", "4c", 0.0195, 0.9108, 0.4385], ["H", "4c", 0.0316, 0.7087, 0.7273], ["H", "4c", 0.0401, 0.3502, 0.5498], ["H", "4c", 0.0473, 0.5716, 0.9084], ["H", "4c", 0.064, 0.6048, 0.3067], ["H", "4c", 0.0926, 0.4905, 0.6121], ["H", "4c", 0.0909, 0.1863, 0.5519], ["H", "4c", 0.1066, 0.1409, 0.8703], ["H", "4c", 0.1155, 0.7945, 0.1545], ["H", "4c", 0.152, 0.3176, 0.8009], ["H", "4c", 0.1538, 0.1354, 0.4112], ["H", "4c", 0.1591, 0.1561, 0.0021], ["H", "4c", 0.1867, 0.5895, 0.6246], ["H", "4c", 0.1949, 0.8617, 0.0909], ["H", "4c", 0.2263, 0.2449, 0.8851], ["H", "4c", 0.2336, 0.0032, 0.423], ["C", "4c", 0.056, 0.2622, 0.2016], ["C", "4c", 0.0757, 0.3599, 0.5231], ["C", "4c", 0.0804, 0.4323, 0.3323], ["C", "4c", 0.1292, 0.4609, 0.2892], ["C", "4c", 0.1414, 0.6646, 0.1953], ["C", "4c", 0.1431, 0.1535, 0.8672], ["C", "4c", 0.1621, 0.2949, 0.3398], ["C", "4c", 0.1854, 0.7024, 0.1585], ["C", "4c", 0.2015, 0.9228, 0.7568], ["C", "4c", 0.2134, 0.7112, 0.6711], ["C", "4c", 0.2076, 0.3289, 0.3025], ["C", "4c", 0.2198, 0.5385, 0.2122], ["C", "4c", 0.2344, 0.0827, 0.8174], ["C", "4c", 0.2424, 0.1652, 0.3566], ["O", "2b", 0, 0.8042, 0.5], ["O", "4c", 0.0416, 0.0646, 0.2564], ["O", "4c", 0.0497, 0.3176, 0.0405], ["O", "4c", 0.0424, 0.7277, 0.8515], ["O", "4c", 0.1565, 0.9495, 0.7731]], "relaxed_in": "r²SCAN+rVV10", "starting_structure": "a measured one from the Crystallography Open Database"}, "values": {"band_gap_eV": 3.74, "gap_type": "indirect, but nearly direct", "valence_top_at": "near k = (0.83, 0.3, 0.12)", "conduction_bottom_at": "Γ", "least_direct_gap_eV": 3.75, "least_direct_gap_at": "zone-boundary point k = (1, 0, 0)", "band_gap_with_spin_orbit_eV": 3.74}, "ground_state": {"method": "r²SCAN+rVV10", "program": "dft", "energy_above_hull_meV_per_atom": 137, "band_gap_eV": 3.04, "magnetic_order": "none"}, "notes_on_the_results": {"notes": ["Spin–orbit coupling doesn't change the gap in r²SCAN on this structure, and so is taken not to change HSE06's.", "The remaining notes are on the crystal's structure and ground state.", "The crystal's relaxation moved far from the starting structure.", "Its volume ends 7% smaller and its cell's c ends 7% shorter than in the measured structure from which it began. The calculation leaves out thermal and zero-point expansion."]}, "run_times": {"this_property": ["HSE06 single point with band energies (70 atoms, 15 k-points, bands at 6 k-points): 70 s on 16 vCPUs (AMD EPYC).", "r²SCAN single point, 2 runs (70 atoms): 11 s (15 k-points) and 23 s (64 k-points) on 16 vCPUs (AMD EPYC).", "r²SCAN single point with band energies, 2 runs (70 atoms, 15 k-points): 32 s (bands at 38 k-points) and 32 s (bands at 25 k-points) on 16 vCPUs (Intel Xeon).", "r²SCAN+SOC single point with band energies (70 atoms, 15 k-points, with a search for the band edges over many further k-points): 1.8 min on 16 vCPUs (AMD EPYC).", "Together these used 73 vCPU-minutes.", "Of these, the runs added for a study of the band edges with spin–orbit coupling (methods run: r²SCAN, r²SCAN+SOC) used 54 vCPU-minutes.", "A calculation may also rest on runs that weren't added for it."]}}